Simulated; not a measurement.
{"formula": "Ba3Pd7Ge4", "space_group": "C2/m", "property": "Bader charges", "method": {"name": "r²SCAN, with Bader's analysis of the density", "program": "our DFT code", "known_error": "In our tests on over 100 crystals, our DFT code's and VASP's mean charges of an element differed by 0.01 e in the median, and by about 0.3 e at most, in perchlorates, where our DFT code's match a calculation with all the electrons."}, "notes": ["Sites are numbered by element in the order of the structure's list, and are given only where an element's atoms differ by 0.05 e or more.", "A Bader charge is not an oxidation state: in a salt it's usually smaller, and in an alloy it also counts how the atoms share the space.", "Our own script averages the atoms' charges, and gives any maximum of the density on a bond between two like atoms of a non-metal or metalloid to those atoms.", "Electrons between the atoms, as in an electride, count as an atom's unless the density has a maximum there."], "structure": {"cell": {"a": 16.821, "b": 4.222, "c": 11.131, "beta": 128.77}, "sites": [["Ba", "2a", 0, 0, 0], ["Ba", "4i", 0.3093, 0, 0.3108], ["Pd", "2c", 0, 0, 0.5], ["Pd", "4i", 0.1721, 0, 0.9093], ["Pd", "4i", 0.3057, 0, 0.5971], ["Pd", "4i", 0.4913, 0, 0.2842], ["Ge", "4i", 0.1013, 0, 0.3886], ["Ge", "4i", 0.3507, 0, 0.0062]], "relaxed_in": "r²SCAN", "starting_structure": "a calculated one from the Alexandria database"}, "values": {"mean_charges_e": {"Ba": 1.27, "Pd": -0.5, "Ge": -0.08}, "charges_of_unlike_sites_e": {"Pd1": -0.52, "Pd2": -0.52, "Pd3": -0.5, "Pd4": -0.47, "Ge1": 0.01, "Ge2": -0.16}, "mean_basin_volumes_Å3": {"Ba": 25.9, "Pd": 21.4, "Ge": 20.2}}, "ground_state": {"method": "r²SCAN", "program": "our DFT code", "energy_above_hull_meV_per_atom": 110, "magnetic_order": "none"}, "run_times": {"this_property": ["Our DFT code, r²SCAN single point with Bader charges (14 atoms, 288 k-points): 38 s on 16 vCPUs (Intel Xeon)."]}}